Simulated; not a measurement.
{"formula": "AgSnTeSe4", "space_group": "Imma", "property": "relaxed structure and formation energy", "method": {"name": "r²SCAN+rVV10", "program": "dft"}, "notes": ["A learned potential took the relaxation's first steps, and DFT finished it. No distortion of lower symmetry was looked for, except any that an order of spins or orbitals brings, so the crystal may be unstable against one.", "The values with spin–orbit coupling rest on a further run, with no atom moved. All the others leave it out.", "The hull is built from a list of measured and predicted phases of these elements, in the same method. Most of those were relaxed by a learned potential and then loosely by DFT, which in a few left the potential's cell as it was.", "In our tests the cohesive energies of 22 transition metals missed by 0.4 eV per atom on average, and a compound carries its elements' errors in proportion.", "The states at the Fermi level are averaged over about 0.1 eV.", "A label such as Se1 counts that element's sites, in the structure's order.", "Our list of phases has no other structure of this formula, so none was compared."], "values": {"formation_energy_eV_per_atom": -0.139, "energy_above_hull_meV_per_atom": 89, "cohesive_energy_eV_per_atom": 2.99, "band_gap_eV": 0.0, "states_at_fermi_level_per_eV_per_atom": 0.37, "unenhanced_sommerfeld_coefficient_mJ_per_K2_per_mol_of_atoms": 0.88, "density_g_per_cm3": 5.92, "volume_Å3_per_atom": 26.83, "magnetic_order": "none", "formation_energy_with_spin_orbit_eV_per_atom": -0.133, "band_gap_with_spin_orbit_eV": 0.0, "states_at_fermi_level_with_spin_orbit_per_eV_per_atom": 0.36, "dimensions_of_bonding": 3, "is_polar": false, "nearest_neighbours_Å": {"Ag–Se": 2.62, "Sn–Se": 2.79, "Te–Se": 2.8}, "neighbours": {"Ag": "4 Se (2 at 2.62 and 2 at 2.63 Å) [AgSe₄, with angles of 102, 114 and 136°]", "Sn": "6 Se (2 at 2.79 and 4 at 2.80 Å) [SnSe₆ octahedron]", "Te": "6 Se (2 at 2.80 and 4 at 2.86 Å) [TeSe₆ octahedron, angles 80 to 100°]", "Se1": "1 Ag at 2.62 Å, 2 Sn at 2.80 Å and 1 Te at 2.80 Å", "Se2": "1 Ag at 2.63 Å, 1 Sn at 2.79 Å and 2 Te at 2.86 Å"}, "lowest_mixture_of_other_formulas": [{"formula": "SnSe2", "space_group": "P-3m1", "share_of_atoms": 0.411, "formation_energy_eV_per_atom": -0.443, "structure_is_from": "the Materials Project"}, {"formula": "AgSe2", "space_group": "Pa-3", "share_of_atoms": 0.286, "formation_energy_eV_per_atom": -0.088, "structure_is_by_analogy": true}, {"formula": "Te2Se", "space_group": "C2", "share_of_atoms": 0.214, "formation_energy_eV_per_atom": -0.019, "structure_is_from": "our own calculations"}, {"formula": "Ag8SnSe6", "space_group": "Pmn2_1", "share_of_atoms": 0.089, "formation_energy_eV_per_atom": -0.191, "structure_is_from": "the Materials Project"}], "energy_above_that_mixture_meV_per_atom": 89}, "structure": {"cell": {"a": 8.097, "b": 8.717, "c": 10.645}, "sites": [["Ag", "4e", 0, 0.25, 0.6463], ["Sn", "4c", 0.25, 0.25, 0.25], ["Te", "4a", 0, 0, 0], ["Se", "8h", 0, 0.0286, 0.2622], ["Se", "8i", 0.2279, 0.25, -0.0119]], "relaxed_in": "r²SCAN+rVV10", "before_relaxation": {"source": "a calculated one from the Alexandria database", "space_group": "Imma", "cell": {"a": 8.102, "b": 8.502, "c": 11.569}, "sites": [["Ag", "4e", 0, 0.25, 0.6373], ["Sn", "4c", 0.25, 0.25, 0.25], ["Te", "4a", 0, 0, 0], ["Se", "8h", 0, 0.0154, 0.2454], ["Se", "8i", 0.2384, 0.25, 0.0018]]}}, "notes_on_the_results": {"notes": ["Through its 4 Se, Ag shares corners with 6 Sn and 6 Te. Through its 6 Se, Sn shares edges with 2 Sn and 4 Te, and corners with 6 Ag. Through its 6 Se, Te shares edges with 4 Sn and 2 Te, and corners with 6 Ag.", "The formation energy is relative to fcc Ag, grey Sn, trigonal Te and trigonal Se.", "No lower state came from starting with parallel spins."], "on_the_method": {"known_error": "On compounds with a large volume per atom in our tests, it missed measured formation enthalpies by 0.06 eV per atom and volumes by 1.7% on average. Its competing phases and elements may have used any of our builds. Put on one zero, their energies agreed within 0.13 meV per atom in nine of ten, but about one magnetic run in fifty ended in another state."}}, "run_times": {"relaxation_and_ground_state": ["The learned potential PET-MAD, first guess at the structure, which DFT may not use (14 atoms): 21 s on 4 vCPUs (AMD EPYC).", "r²SCAN+rVV10 single point, 2 runs (14 atoms): 15 s (96 k-points, light settings) and 21 s (3×3×3 k-mesh, spin-polarised) on 4 vCPUs (AMD EPYC).", "r²SCAN+rVV10 single point, 3 runs (14 atoms): from 10 s (96 k-points, spin-polarised, light settings) to 18 s (288 k-points) on 16 vCPUs (AMD EPYC), summing to 40 s.", "r²SCAN+rVV10 relaxation, 2 runs (14 atoms, 5×5×5 k-mesh): 13 s (2 steps) and 33 s (9 steps) on 16 vCPUs (AMD EPYC).", "r²SCAN+rVV10 single point with band energies (14 atoms, 5×5×5 k-mesh, bands at 102 k-points): 20 s on 16 vCPUs (AMD EPYC).", "r²SCAN+rVV10 single point with density of states (14 atoms, 4×4×4 k-mesh, 8×8×8 k-mesh for the density of states): 18 s on 16 vCPUs (AMD EPYC).", "r²SCAN+rVV10+SOC single point with density of states (14 atoms, 4×4×4 k-mesh, 8×8×8 k-mesh for the density of states): 54 s on 16 vCPUs (AMD EPYC).", "Together these used 51 vCPU-minutes."]}}